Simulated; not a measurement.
{"formula": "Ba2SrAs4", "space_group": "Fdd2", "property": "effective masses", "method": {"name": "r²SCAN+rVV10 without spin–orbit coupling or phonons, as the bare bands' conductivity masses, averaged over each edge's carriers at 300 K", "program": "The DFT code and BoltzTraP2 26.3.1", "known_error": "In our tests against HSE06 with spin–orbit coupling, r²SCAN's mean masses were 8% off for the electrons of 12 semiconductors and 13% off for the holes of nine, which were mostly too light."}, "notes": ["A carrier's mass is the harmonic mean over directions.", "The distance to the next band is the least at one k-point, among the states within 0.1 eV of the edge.", "Coordinates of k are in the reciprocal axes of the conventional cell."], "caution": "Some of these results are doubtful; see the notes after them.", "values": {"electron_mass_mₑ": 0.52, "electron_masses_by_direction_mₑ": {"along c": 0.41, "along b": 0.48, "along a": 0.77}, "electron_density_of_states_mass_mₑ": 0.53, "effective_density_of_conduction_states_at_300_K_per_cm3": 9.7e+18, "conduction_bottom_at": "Γ", "distance_to_the_next_conduction_band_eV": 0.0, "hole_mass_mₑ": 1.6, "hole_masses_by_direction_mₑ": {"along a": 1.2, "along c": 1.8, "along b": 1.9}, "hole_density_of_states_mass_mₑ": 2.1, "effective_density_of_valence_states_at_300_K_per_cm3": 7.9e+19, "valence_top_at": "Γ", "distance_to_the_next_valence_band_eV": 0.05}, "structure": {"cell": {"a": 15.409, "b": 18.753, "c": 6.078}, "sites": [["Ba", "16b", -0.0008, 0.168, 0], ["Sr", "8a", 0, 0, 0.5172], ["As", "16b", 0.0819, 0, 0.0145], ["As", "16b", 0.0943, 0.3287, 0.9967]], "relaxed_in": "r²SCAN+rVV10", "starting_structure": "a calculated one, made by putting other elements into a structure from the Materials Project or the Crystallography Open Database and relaxing it with the learned potential PET-OMat"}, "ground_state": {"method": "r²SCAN+rVV10", "program": "dft", "energy_above_hull_meV_per_atom": 7, "magnetic_order": "none"}, "notes_on_the_results": {"notes": ["HSE06 puts the valence top near k = (0, 0, 0.45), so the holes' masses may differ from these.", "The remaining notes are on the crystal's structure and ground state.", "At its size, the gap in r²SCAN+rVV10 is typically 20 to 40% too narrow, by our tests, and can be under half the real one."]}, "run_times": {"this_property": ["r²SCAN+rVV10 single point with band energies, 6 runs (14 atoms, 48 k-points): from 15 s (bands at 37 k-points) to 65 s (bands at 320 k-points) on 16 vCPUs (AMD EPYC), summing to 4.6 min.", "BoltzTraP2, band interpolation and Boltzmann transport (14 atoms, 6 bands, 589 irreducible k-points): 22 s on 4 vCPUs (Intel Xeon).", "Together these used 76 vCPU-minutes."]}}